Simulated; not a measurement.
{"formula": "Zr4AgZn", "space_group": "P4/mmm", "property": "plasma frequency and Fermi velocity", "method": {"name": "r²SCAN", "program": "The DFT code and BoltzTraP2 26.3.1", "known_error": "In our tests on 28 metals, its plasma frequencies missed the measured ones by 13% in the median and were mostly too high, most of all in the magnets Fe and FeSn, at 1.7 and 2.6 times the measured."}, "notes": ["BoltzTraP2 interpolated the bands from 164 irreducible k-points. The sums over the Fermi surface are at 300 K, without spin–orbit coupling. The plasma frequency is Drude's, unscreened. All electrons are taken to have one mean free path λ, which isn't calculated. Correlations that make electrons heavier are left out."], "values": {"plasma_frequency_eV": 3.27, "rms_fermi_velocity_1e5_m_per_s": 3.21, "resistivity_times_mean_free_path_1e-16_ohm_m2": 16.1, "lowest_plasma_frequency_eV": 2.79, "highest_plasma_frequency_eV": 3.48, "resistivity_times_mean_free_path_along_best_axis_1e-16_ohm_m2": 14.3, "resistivity_times_mean_free_path_along_worst_axis_1e-16_ohm_m2": 21.7}, "structure": {"cell": {"a": 3.276, "c": 11.637}, "sites": [["Zr", "2g", 0, 0, 0.3491], ["Zr", "2h", 0.5, 0.5, 0.1679], ["Ag", "1a", 0, 0, 0], ["Zn", "1d", 0.5, 0.5, 0.5]], "relaxed_in": "r²SCAN", "starting_structure": "a calculated one from the Alexandria database"}, "ground_state": {"method": "r²SCAN", "program": "dft", "energy_above_hull_meV_per_atom": 5, "magnetic_order": "none"}, "notes_on_the_results": {"notes": ["The plasma frequency is 3.48 eV in the ab plane and 2.79 along c, with a root mean square of 3.27. On their own k-mesh, these sums have 0.83 states per eV and atom at the Fermi level.", "The resistivity times λ is 14.3 × 10⁻¹⁶ Ω m² in the ab plane and 21.7 along c, with a harmonic mean of 16.1."]}, "run_times": {"this_property": ["r²SCAN single point with band energies, 2 runs (6 atoms, 392 k-points): 11 s (bands at 72 k-points) and 16 s (bands at 164 k-points) on 4 vCPUs (AMD EPYC).", "r²SCAN single point with band energies (6 atoms, 392 k-points, bands at 320 k-points): 9 s on 16 vCPUs (AMD EPYC).", "BoltzTraP2, band interpolation and Boltzmann transport, 2 runs (6 atoms): 5 s (5 bands, 72 irreducible k-points) and 5 s (6 bands, 164 irreducible k-points) on 4 vCPUs (AMD EPYC).", "Together these used 4.9 vCPU-minutes."]}}